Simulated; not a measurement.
{"material": "amorphous Ge₅Te₅₂Se₄₃", "nominal_atomic_percent": {"Ge": 5.0, "Se": 43.0, "Te": 52.0}, "how_its_cells_were_made": "A learned potential (a NEP) cooled 6 melts of about 100 atoms (starting temperature 1200 K) at 0.7 K/ps, under 0.3 GPa, and another, PET-MAD, annealed them. VASP, in r²SCAN+rVV10 without spin, then relaxed each glass's atoms and volume at 0 K. The melts were cooled under a load, which was chosen to bring six trial glasses near their measured densities. So fast a quench leaves more disorder than a real glass has, and the composition may really crystallise or unmix.", "cell": "Number 4 of 6. One cell's values scatter about the glass's.", "atoms_in_the_cell": {"Ge": 5, "Se": 43, "Te": 52}, "structure": {"method": "A learned potential's quench, last relaxed in r²SCAN+rVV10 by our DFT code.", "cubic_cell_side_angstrom": 15.005, "positions_angstrom": {"Ge": [[0.5, 6.25, 6.89], [13.18, 13.48, 12.14], [0.47, 12.15, 13.74], [2.07, 8.03, 4.11], [14.46, 9.72, 5.93]], "Se": [[13.86, 4.68, 7.67], [13.68, 14.59, 10.09], [2.63, 13.34, 0.81], [2.94, 7.73, 1.9], [6.01, 1.47, 14.9], [6.82, 4.9, 12.05], [2.29, 2.26, 13.0], [9.05, 6.32, 2.2], [0.83, 3.93, 0.89], [1.92, 3.67, 3.16], [11.46, 12.98, 0.08], [4.57, 5.58, 12.17], [3.89, 11.72, 10.74], [10.91, 13.72, 12.65], [11.37, 13.27, 4.18], [14.36, 11.43, 11.75], [2.5, 5.27, 7.88], [7.99, 8.8, 7.53], [9.39, 12.34, 0.83], [1.61, 6.71, 12.8], [12.36, 9.04, 5.17], [0.41, 6.34, 4.51], [11.9, 5.84, 7.01], [9.82, 6.33, 10.2], [6.16, 10.6, 14.25], [11.49, 1.98, 5.5], [1.09, 10.18, 4.28], [13.04, 7.81, 12.81], [3.73, 8.03, 5.79], [7.64, 3.71, 5.0], [0.04, 8.4, 7.86], [6.58, 10.51, 5.08], [0.12, 10.6, 0.49], [7.94, 13.6, 13.25], [6.17, 4.98, 0.68], [14.3, 14.19, 14.14], [11.76, 9.64, 14.74], [2.73, 12.93, 13.47], [14.5, 11.94, 6.77], [5.38, 8.25, 2.38], [0.54, 1.26, 11.7], [5.55, 8.14, 9.55], [12.46, 11.91, 7.98]], "Te": [[9.25, 9.77, 14.77], [13.15, 12.21, 2.63], [11.39, 0.56, 9.59], [11.57, 3.11, 10.66], [3.15, 1.5, 2.84], [13.76, 2.73, 4.61], [6.45, 11.48, 10.16], [9.8, 4.48, 3.82], [12.27, 9.51, 2.47], [1.34, 14.66, 3.96], [3.44, 3.94, 5.97], [5.77, 1.08, 8.18], [8.86, 7.15, 5.86], [11.26, 1.46, 0.8], [7.68, 6.47, 14.09], [7.15, 1.88, 2.21], [3.87, 4.89, 14.61], [5.82, 14.61, 4.89], [7.1, 14.1, 10.87], [3.15, 8.22, 9.68], [0.97, 1.26, 7.28], [5.7, 10.73, 1.88], [2.92, 14.49, 8.3], [9.72, 3.43, 14.72], [8.99, 8.4, 11.82], [5.09, 2.98, 10.1], [8.2, 8.56, 3.43], [2.45, 10.85, 8.84], [1.08, 2.73, 9.63], [4.08, 12.96, 6.28], [11.76, 7.49, 8.99], [11.93, 14.57, 6.42], [11.65, 5.79, 13.73], [11.19, 9.94, 11.26], [5.15, 6.04, 5.13], [9.32, 0.33, 2.53], [0.03, 6.3, 1.06], [5.85, 13.95, 14.68], [8.48, 1.84, 8.12], [8.33, 14.21, 6.02], [14.18, 0.8, 2.67], [14.65, 6.59, 11.18], [9.24, 2.7, 12.07], [4.33, 1.09, 12.03], [8.77, 11.65, 4.76], [2.67, 10.79, 1.37], [9.7, 11.71, 9.62], [12.29, 6.06, 1.44], [2.57, 9.12, 12.44], [8.06, 4.52, 7.42], [10.31, 10.2, 7.26], [5.29, 8.35, 13.42]]}}, "density": {"method": "The volume that VASP's r²SCAN+rVV10 gave after the learned potential's quench.", "known_error": "It was about 4% under the measured density in 32 chalcogenide glasses and films.", "g_per_cm3": 5.11}, "thermal_conductivity": {"method": "Calculated by the harmonic theory of Allen and Feldman, in r²SCAN+rVV10 without spin, by our plane-wave PAW DFT code. That relaxed the cell's atoms again at its volume, to 0.003 eV/Å, and found its force constants by perturbation theory, at 300 eV and Γ. They were interpolated to 4×4×4 wavevectors, with the long-ranged forces of the Born charges. A mode's diffusivity sums its couplings to the others by the heat flux, and we gave that sum's delta function a Gaussian's standard deviation of 0.29 meV, which is four spacings of the lower half of the modes. The modes have Bose–Einstein statistics, and the structure is frozen at every temperature. Anharmonicity, the long free paths of sound waves, any electrons' heat and a film's interfaces are left out.", "known_error": "It usually reads low, and it failed its check on changes. For about 35 chalcogenide glasses and films at room temperature, it gave a median of about 0.75 of the measured value, and 0.6 to 1.15 for eight in ten. Most bulk selenides read about 0.7, as did Ge₂Sb₂Te₅, the best-measured film, while one laboratory's films and two Te-rich glasses mostly read high. It followed the changes among bulk Ge–Ga–Se glasses, but among like tellurides it did worse than assuming none. Other temperatures are unchecked, and many such glasses soften or crystallise below 600 K.", "cautions": ["Some of these results are doubtful; see the notes after them."], "at_300_k_w_per_m_k": 0.14, "along_x_y_and_z_at_300_k_w_per_m_k": [0.153, 0.128, 0.138], "by_temperature_w_per_m_k": {"100 K": 0.132, "150 K": 0.137, "200 K": 0.138, "250 K": 0.139, "300 K": 0.14, "400 K": 0.14, "500 K": 0.14, "600 K": 0.141}, "notes_on_the_results": {"cautions": ["In this cell, some interpolated modes away from Γ are imaginary, and are left out.", "It had an imaginary mode of 5.2 cm⁻¹ at Γ, and was pushed along that and relaxed again."]}}, "dielectric_response": {"method": "Perturbation theory in r²SCAN+rVV10 by our DFT code, on one shifted k-point, with the ions' part from the harmonic modes at Γ. One soft mode can dominate that part in a cell.", "known_error": "These weren't checked against measurements, and defect levels in a quenched cell's gap can inflate them. In 99 chalcogenide cells the electronic constant was a median 6% above that of a method in VASP, and the static one 9%. In this cell, the program warned that the k-points may be too few for this response.", "electronic_dielectric_constant": 15.9, "static_dielectric_constant": 194.0, "mean_born_charges_e": {"Ge": 2.58, "Se": -1.01, "Te": 0.59}}, "run_times": ["r²SCAN+rVV10 relaxation, perturbation theory with a field and Allen–Feldman sums in our DFT code (100 atoms): 6,722 s on 16 vCPUs (AMD EPYC)."]}